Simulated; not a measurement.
{"formula": "Na2Ti3O7", "space_group": "P2_1/m", "property": "relaxed structure and ground state", "method": {"name": "revPBE+D3", "program": "dft", "in_general": "The crystal is relaxed with density functional theory in a plane-wave PAW code, using revPBE+D3, with spin. That is revPBE, a GGA functional, with the D3(BJ) correction for dispersion forces. DFT starts from a learned potential's guess (PET-MAD or PET-OMat) where that lies near the starting structure, and from the starting structure too where the guess goes far. A few collinear magnetic orders are tried wherever a moment survives, and the relaxation keeps the starting symmetry unless such an order lowers it. All this is at 0 K, for perfectly ordered crystals, without zero-point energy, spin–orbit coupling or a Hubbard U."}, "values": {"volume_Å3_per_atom": 12.05, "density_g_per_cm3": 3.46, "formation_energy_eV_per_atom": -2.71, "band_gap_eV": 3.17, "least_direct_gap_eV": 3.19, "magnetic_order": "none"}, "structure": {"cell": {"a": 8.529, "b": 3.798, "c": 9.118, "beta": 101.8}, "sites": [["Na", "2e", -0.0017, 0.25, 0.1579], ["Na", "2e", 0.1854, 0.25, 0.5878], ["Ti", "2e", 0.5292, 0.25, 0.2803], ["Ti", "2e", 0.6486, 0.25, 0.9867], ["Ti", "2e", 0.7515, 0.25, 0.6774], ["O", "2e", 0.3002, 0.25, 0.3157], ["O", "2e", 0.4126, 0.25, 0.0418], ["O", "2e", 0.5143, 0.25, 0.7536], ["O", "2e", 0.646, 0.25, 0.4644], ["O", "2e", 0.7211, 0.25, 0.1904], ["O", "2e", 0.8289, 0.25, 0.911], ["O", "2e", 0.9466, 0.25, 0.6513]], "relaxed_in": "revPBE+D3", "starting_structure": "a measured one from the Crystallography Open Database", "before_relaxation": {"space_group": "P2_1/m", "cell": {"a": 8.571, "b": 3.804, "c": 9.135, "beta": 101.57}, "sites": [["Na", "2e", 0.008, 0.25, 0.154], ["Na", "2e", 0.182, 0.25, 0.595], ["Ti", "2e", 0.5278, 0.25, 0.2806], ["Ti", "2e", 0.642, 0.25, 0.9811], ["Ti", "2e", 0.7467, 0.25, 0.673], ["O", "2e", 0.291, 0.25, 0.313], ["O", "2e", 0.405, 0.25, 0.031], ["O", "2e", 0.497, 0.25, 0.745], ["O", "2e", 0.64, 0.25, 0.473], ["O", "2e", 0.721, 0.25, 0.195], ["O", "2e", 0.814, 0.25, 0.885], ["O", "2e", 0.938, 0.25, 0.645]]}}, "measured": ["Measured at an unlisted temperature: a = 8.571 Å, b = 3.804 Å, c = 9.135 Å and β = 101.57° (Andersson and Wadsley, Acta Crystallographica 14, 1245, 1961; COD 2310331). The relaxed volume is 0.9% smaller. In the measured cell, the relaxed fractional coordinates put every atom within 0.25 Å of its measured place."], "notes_on_the_results": {"notes": ["Relaxed Na₂Ti₃O₇: space group P2_1/m, 24 atoms in the primitive cell, 12.05 Å³ per atom, 3.46 g/cm³", "Neighbours: Na1 has 7 O at 2.41 to 2.68 Å. Na2 has 9 O at 2.23 to 2.94 Å. Ti1 and Ti2 have 6 O at 1.77 to 2.20 Å [TiO₆ octahedron, uneven bonds, angles 78 to 104°]. Ti3 has 6 O (1 at 1.73 and 5 at 1.95 to 2.27 Å) [TiO₆ octahedron, uneven bonds, angles 77 to 104°]. O1 has 3 Ti (2 at 1.95 and 1 at 2.04 Å) and 2 Na at 2.68 and 2.85 Å. O2 has 4 Ti (2 at 1.97, 1 at 2.17 and 1 at 2.20 Å). O3 has 4 Ti (2 at 1.95, 1 at 2.20 and 1 at 2.27 Å, the nearest two 154° apart) and 1 Na at 2.90 Å. O4 has 2 Ti at 1.77 and 1.97 Å (173° apart) and 2 Na at 2.49 Å. O5 has 2 Ti at 1.83 and 1.97 Å (106° apart) and 3 Na (1 at 2.44 and 2 at 2.77 Å). O6 has 2 Ti at 1.81 and 2.10 Å (106° apart) and 3 Na (1 at 2.41 and 2 at 2.56 Å). O7 has 1 Ti at 1.73 Å and 5 Na (1 at 2.23, 2 at 2.55 and 2 at 2.94 Å). The shortest Na–Ti distance is 3.02 Å, Ti–Ti 3.05 Å and Na–Na 3.45 Å.", "DFT ends in this structure both from the starting structure and from a learned potential's guess.", "Formation energy: −2.710 eV per atom, from bcc Na (space group Im-3m), ω-Ti (space group P6/mmm; revPBE+D3 puts this form 19 meV per atom lower than hcp Ti) and O₂ molecules.", "Magnetism: no moments survive from a start with parallel spins.", "Band gap (revPBE+D3): 3.17 eV, indirect, from Γ to the zone-boundary point k = (0, 0, 0.5). The least direct gap is 3.19 eV, at Γ. Here k is in the reciprocal axes of the conventional cell."]}, "run_times": {"this_calculation": ["The learned potential PET-MAD, first guess at the structure, which DFT may not use (24 atoms): 17 s on 4 vCPUs (Intel Xeon).", "revPBE+D3 single point, 2 runs (24 atoms, 36 k-points, spin-polarised): 21 s each on 4 vCPUs (AMD EPYC).", "revPBE+D3 single point (24 atoms, 150 k-points): 4 s on 16 vCPUs (AMD EPYC).", "revPBE+D3 relaxation (24 atoms, 36 k-points, 9 steps): 26 s on 16 vCPUs (Intel Xeon).", "revPBE+D3 relaxation (24 atoms, 30 k-points, 8 steps): 34 s on 4 vCPUs (AMD EPYC).", "revPBE+D3 single point with band energies (24 atoms, 36 k-points, bands at 93 k-points): 7 s on 16 vCPUs (AMD EPYC).", "revPBE+D3 single point with band energies (24 atoms, 36 k-points, bands at 36 k-points): 11 s on 4 vCPUs (AMD EPYC).", "s-dftd3, D3 dispersion energies at several volumes (24 atoms): 1 s on 4 vCPUs (AMD EPYC).", "Together these used 17 vCPU-minutes."]}}